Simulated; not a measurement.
{"formula": "C10H8F3LiN4O", "space_group": "P-1", "property": "effective masses", "method": {"name": "r²SCAN+rVV10 without spin–orbit coupling or phonons, as the bare bands' conductivity masses, averaged over each edge's carriers at 300 K", "program": "The DFT code and BoltzTraP2 26.3.1"}, "notes": ["A carrier's mass is the harmonic mean over directions.", "The distance to the next band is the least at one k-point, among the states within 0.1 eV of the edge.", "A density-of-states mass gives the effective density of states at 300 K, and can lie under the conductivity mass where a band isn't parabolic.", "Values are capped at 50 mₑ. A heavier mass is only rough, and the interpolation's noise can make it far too light.", "Coordinates of k are in the reciprocal axes of the conventional cell.", "The remaining notes are on the crystal's structure and ground state.", "The gap in r²SCAN+rVV10 is typically 20 to 30% too narrow, by our tests."], "caution": "Some of these results are doubtful; see the notes after them.", "values": {"electron_mass_mₑ": 19, "electron_masses_by_direction_mₑ": {"at 12° from [1−10]": 11, "at 17° from [110]": 16, "normal to the ab plane": "over 50"}, "electron_density_of_states_mass_mₑ": 14, "effective_density_of_conduction_states_at_300_K_per_cm3": 1.3e+21, "conduction_bottom_at": "zone-boundary point k = (0.5, 0.5, 0)", "distance_to_the_next_conduction_band_eV": 0.02, "hole_mass_mₑ": 9.8, "hole_masses_by_direction_mₑ": {"at 8° from [10−1]": 7.0, "at 15° from [110]": 8.0, "at 11° from [1−11]": 26}, "hole_density_of_states_mass_mₑ": 8.1, "effective_density_of_valence_states_at_300_K_per_cm3": 5.8e+20, "valence_top_at": "zone-boundary point k = (0, 0.5, 0.5)", "distance_to_the_next_valence_band_eV": 0.0}, "structure": {"cell": {"a": 7.833, "b": 8.557, "c": 8.535, "alpha": 73.66, "beta": 86.89, "gamma": 88.79}, "sites": [["Li", "2i", 0.2482, 0.2399, 0.3362], ["C", "2i", 0.0678, 0.2692, 0.8758], ["C", "2i", 0.1114, 0.8282, 0.4721], ["C", "2i", 0.1565, 0.1736, 0.0284], ["C", "2i", 0.1489, 0.4403, 0.8331], ["C", "2i", 0.2747, 0.861, 0.3947], ["C", "2i", 0.2663, 0.4304, 0.9735], ["C", "2i", 0.3585, 0.587, 0.3575], ["C", "2i", 0.3878, 0.7514, 0.3459], ["C", "2i", 0.3772, 0.8835, 0.7919], ["C", "2i", 0.5011, 0.9818, 0.2853], ["O", "2i", 0.206, 0.2945, 0.1049], ["N", "2i", 0.0227, 0.2018, 0.4644], ["N", "2i", 0.3295, 0.4531, 0.3652], ["N", "2i", 0.3499, 0.0095, 0.355], ["N", "2i", 0.4674, 0.1692, 0.7235], ["H", "2i", 0.0699, 0.7245, 0.0981], ["H", "2i", 0.075, 0.0862, 0.1168], ["H", "2i", 0.0514, 0.5346, 0.8262], ["H", "2i", 0.0898, 0.2126, 0.7771], ["H", "2i", 0.222, 0.4683, 0.7163], ["H", "2i", 0.2715, 0.1125, -0.004], ["H", "2i", 0.2612, 0.5369, 0.0197], ["H", "2i", 0.3992, 0.4074, 0.9389], ["F", "2i", 0.2143, 0.9265, 0.7599], ["F", "2i", 0.3841, 0.8364, 0.9568], ["F", "2i", 0.4133, 0.7507, 0.7412]], "relaxed_in": "r²SCAN+rVV10", "starting_structure": "a measured one from the Crystallography Open Database"}, "ground_state": {"method": "r²SCAN+rVV10", "program": "dft", "energy_above_hull_meV_per_atom": 360, "magnetic_order": "none"}, "notes_on_the_results": {"notes": ["Electrons, whose edge lies at the zone-boundary point k = (0.5, 0.5, 0): 11.1 mₑ at 12° from [1−10], 15.8 at 17° from [110] and 270 normal to the ab plane, with a harmonic mean of 19.1. Their density-of-states mass, with all bands and valleys, is 13.6 mₑ. At the edge's own wavevector, the next band lies 0.25 eV higher. Among the states within 0.1 eV of the edge, that vertical distance falls to about 0.02 eV."], "on_the_method": {"known_error": "We have no test on bands as narrow as its electrons' and holes', whose masses depend strongly on the functional, and whose real carriers often hop as small polarons."}}, "run_times": {"this_property": ["r²SCAN+rVV10 single point with band energies, 6 runs (54 atoms, 3×3×3 k-mesh): from 9 s (bands at 1 k-point) to 60 s (bands at 320 k-points) on 16 vCPUs (AMD EPYC), summing to 3.5 min.", "BoltzTraP2, band interpolation and Boltzmann transport (54 atoms, 6 bands, 383 irreducible k-points): 7 s on 4 vCPUs (AMD EPYC).", "Together these used 56 vCPU-minutes."]}}